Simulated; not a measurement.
{"formula": "Na2LiCuO2", "space_group": "P4_2/mnm", "property": "relaxed structure and formation energy", "method": {"name": "r²SCAN", "program": "dft", "known_error": "On oxides and halides in our tests, it missed measured formation enthalpies by 0.07 eV per atom and volumes by 1% on average. Its competing phases and elements may have used any of our builds. Put on one zero, their energies agreed within 0.13 meV per atom in nine of ten, but about one magnetic run in fifty ended in another state."}, "notes": ["A learned potential took the relaxation's first steps, and DFT finished it. No distortion of lower symmetry was looked for, except any that an order of spins or orbitals brings, so the crystal may be unstable against one.", "The hull is built from a list of measured and predicted phases of these elements, in the same method. Most of those were relaxed by a learned potential and then loosely by DFT, which in a few left the potential's cell as it was.", "In our tests the cohesive energies of 22 transition metals missed by 0.4 eV per atom on average, and a compound carries its elements' errors in proportion.", "The formation energy is relative to bcc Na, bcc Li, fcc Cu and O₂ molecules.", "Our list of phases has no other structure of this formula, so none was compared.", "r²SCAN binds monovalent Cu in oxides too weakly against divalent Cu and the metal, by about 0.1 eV for each Cu atom in our test against measurement. So it makes Cu₂O unstable against CuO and Cu, though the real one is stable.", "r²SCAN puts Cu's and Ag's filled d levels too high, so such a compound's gap is typically 0.8 to 1.5 eV too narrow, and can close."], "structure": {"cell": {"a": 5.071, "c": 6.311}, "sites": [["Na", "4d", 0, 0.5, 0.25], ["Li", "2a", 0, 0, 0], ["Cu", "2b", 0, 0, 0.5], ["O", "4f", 0.2499, 0.2499, 0]], "relaxed_in": "r²SCAN", "before_relaxation": {"source": "a calculated one, made by putting other elements into a structure from the Materials Project or the Crystallography Open Database and relaxing it with the learned potential PET-OMat", "space_group": "P4_2/mnm", "cell": {"a": 5.118, "c": 6.409}, "sites": [["Na", "4d", 0, 0.5, 0.25], ["Li", "2a", 0, 0, 0], ["Cu", "2b", 0, 0, 0.5], ["O", "4f", 0.249, 0.249, 0]]}}, "values": {"formation_energy_eV_per_atom": -1.36, "energy_above_hull_meV_per_atom": 34, "cohesive_energy_eV_per_atom": 3.58, "band_gap_eV": 2.49, "gap_is_direct": false, "least_direct_gap_eV": 2.56, "density_g_per_cm3": 3.04, "volume_Å3_per_atom": 13.52, "magnetic_order": "none", "dimensions_of_bonding": 3, "is_polar": false, "nearest_neighbours_Å": {"Cu–O": 1.79, "Li–O": 1.79, "Na–O": 2.39}, "neighbours": {"Na": "4 O at 2.39 Å [NaO₄ tetrahedron, angles 97 to 116°]", "Li": "2 O at 1.79 Å (180° apart)", "Cu": "2 O at 1.79 Å (180° apart)", "O": "1 Li at 1.79 Å, 1 Cu at 1.79 Å and 4 Na at 2.39 Å [OLiCuNa₄ octahedron, angles 83 to 97°]"}, "shortest_distances_of_other_pairs_Å": {"Na–Li": 2.99, "Na–Cu": 2.99, "Na–Na": 3.16, "Li–Cu": 3.16}, "lowest_mixture_of_other_formulas": [{"formula": "Na4Cu2O3", "space_group": "I4_1/a", "share_of_atoms": 0.75, "formation_energy_eV_per_atom": -1.198, "structure_is_by_analogy": true}, {"formula": "Li2O", "space_group": "Fm-3m", "share_of_atoms": 0.25, "formation_energy_eV_per_atom": -1.982, "structure_is_from": "the Materials Project"}], "energy_above_that_mixture_meV_per_atom": 34}, "notes_on_the_results": {"notes": ["Through its 4 O, Na shares edges with 2 Na, and corners with 8 Na (Na–O–Na 97 to 180°). That count leaves out Li and Cu.", "No moments survive from a start with parallel spins.", "The band gap is indirect, from M to Γ. The least direct gap lies at Γ."]}, "run_times": {"relaxation_and_ground_state": ["The learned potential PET-MAD, first guess at the structure, which DFT may not use (12 atoms): 10 s on 4 vCPUs (AMD EPYC).", "r²SCAN single point, 2 runs (12 atoms): 6 s (256 k-points) and 10 s (64 k-points, spin-polarised) on 4 vCPUs.", "r²SCAN relaxation (12 atoms, 64 k-points, 5 steps): 7 s on 4 vCPUs (AMD EPYC).", "r²SCAN single point with band energies, 2 runs (12 atoms, 64 k-points): 5 s (bands at 58 k-points) and 7 s (bands at 21 k-points) on 4 vCPUs (AMD EPYC).", "Together these used 3.0 vCPU-minutes."]}}